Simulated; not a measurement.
{"material": "amorphous SiO₂/largely crystalline HfO₂ with an oxide layer of 75% Lu and 25% Sn", "family": "dipole layers between amorphous silica and largely crystalline hafnia", "design": {"dopant": "Sn", "codopant": "Lu", "share": 75}, "added_cations_1e14_per_cm2": {"Lu": 5.44, "Sn": 1.81}, "method": "Learned potentials made this structure. NEP89 quenched the two films, and PET-MAD relaxed them, and then, with every mass set to 25 u, melted the middle of the stack at 5000 K, held it at 3200 K for 4.5 ps, cooled it to 1400 K in 9 ps and then to 100 K, and relaxed it. r²SCAN at 500 eV (PAW, Γ point, dipole correction) then relaxed it for up to 12 steps, towards 0.12 eV/Å. Atoms tagged 0 stayed where the potentials put them, and those tagged 2 moved as one body. The undoped stacks' and crystalline oxides' values were calculated beforehand in the DFT code, with the same PAW files. A threshold shift is the vacuum step of a blank, which is the same stack with a layer of HfO₂, less this stack's.", "check_against_measurements": "This method missed its check: for six elements, differences between mean shifts were 0.32 V off, where 0.25 was allowed and predicting no change gives 0.44. That supports a large change's direction, and not its size. The other quantities are unchecked. No measured shift was compared for Lu. No measured shift was compared for Sn.", "limits": "There is no silicon channel, gate metal or fixed charge, and the layer was put at the interface by hand. The potentials have no explicit long-range electrostatics. PET-MAD's energies favour large dipoles more than r²SCAN's do, so it probably exaggerates differences between layers. The slab's free faces can set its gap. The melt's height is fixed by an assumed volume for each oxide, which the added thickness mostly repeats.", "note": "This is one small glass. Its step scatters from glass to glass by 0.6 to 1.2 V, depending on the layer, so only the mean of many is a prediction. A state's shares are as the DFT code divides it among the atoms, and another division would give other shares.", "zero_of_the_shifts": "The blank only adds HfO₂ to HfO₂, which should shift nothing, yet its vacuum step lies 0.26 ± 0.05 V from that of the stack with no layer, for an unknown cause. So the zero of these shifts is unsure by about that much, and those from the blank were mostly more negative than the measured ones.", "threshold_shift_of_all_cells_V": {"mean": -0.332, "standard_error": 0.072, "cells": 120, "mean_from_the_stack_with_no_layer": -0.061}, "r2SCAN": {"vacuum_step_hafnia_less_silica_eV": -1.409, "slab_gap_eV": 3.229, "highest_filled_state_shares": {"Si": 0.0, "O": 0.93, "Hf": 0.02, "Lu": 0.04, "Sn": 0.01}, "lowest_empty_state_shares": {"Si": 0.03, "O": 0.55, "Hf": 0.09, "Lu": 0.05, "Sn": 0.28}, "threshold_shift_V": -0.217, "largest_force_left_eV_per_angstrom": 0.113, "dopants": {"Lu": {"effective_coordination_number": 5.26, "oxygen_bond_angstrom": 2.211, "share_of_its_oxygens_on_Si": 0.43, "share_of_its_oxygens_on_Hf": 0.63}, "Sn": {"effective_coordination_number": 5.0, "oxygen_bond_angstrom": 2.046, "share_of_its_oxygens_on_Si": 0.27, "share_of_its_oxygens_on_Hf": 0.64}}, "Si_O_Si_bridges": 40, "oxygens_on_one_Si": 16, "O_O_bonds": 0}, "structure_from_the_learned_potentials": {"cell_angstrom": [10.5, 10.5, 29.0], "elements": "Si Si O O Si O O Si O Si Si Si O O O O Si Si O O O O Si O O O O O Si O Si O O O O O Si O Si O Si O O O O O O O O O Si O Si Si Si Si O Si O O O O O Si Si O O O O O O Si O O O O O O Hf O O O O O Hf O O Hf O Hf O O Hf O O O Hf Hf O Hf Hf O O Hf O O O O Hf Hf O Hf Hf Hf O O O O Hf O O O O O O O Hf O Hf Hf O O Hf O O O O Hf Hf Hf O Hf O O O Lu Lu Lu O Lu O O O O O Sn O Lu O Lu O Sn O O O", "tags": "100111101110010111010010101001011010100111000111111010001110000100111010112212212112222221111121121222211212222121211112221111112122212121211122111111111111111111111", "positions_angstrom": [[7.225, 2.423, 11.311], [10.06, 7.42, 6.238], [2.42, 7.739, 7.376], [3.763, 7.966, 9.664], [5.696, 2.136, 15.732], [10.284, 3.582, 8.866], [6.637, 5.152, 11.197], [6.4, 3.985, 6.784], [7.326, 0.86, 10.882], [0.272, 3.674, 13.117], [3.282, 0.783, 14.357], [7.18, 6.887, 5.932], [9.618, 8.591, 7.29], [0.87, 2.731, 11.951], [2.889, 2.609, 8.3], [0.574, 9.302, 9.715], [8.742, 4.171, 9.107], [5.202, 4.407, 11.226], [6.654, 5.325, 5.842], [8.642, 5.736, 9.705], [2.307, 5.9, 5.581], [6.117, 7.909, 5.201], [7.586, 6.401, 10.782], [0.992, 3.598, 6.774], [4.236, 4.444, 9.918], [8.722, 7.001, 5.372], [2.016, 8.772, 12.212], [6.251, 1.048, 8.348], [8.091, 9.01, 7.654], [4.54, 5.037, 12.596], [3.432, 8.661, 8.226], [1.956, 0.879, 10.458], [9.97, 2.745, 14.25], [0.709, 1.144, 8.222], [8.148, 3.171, 10.248], [4.889, 4.062, 7.354], [5.181, 5.645, 13.985], [2.571, 5.163, 8.055], [4.986, 8.916, 5.826], [6.379, 7.444, 10.342], [1.457, 0.008, 9.155], [7.694, 9.244, 13.552], [0.806, 8.001, 5.334], [0.138, 6.085, 6.999], [6.625, 2.439, 6.203], [6.99, 3.087, 15.449], [2.592, 1.117, 12.956], [5.654, 2.85, 11.342], [7.732, 2.426, 12.855], [8.507, 7.16, 11.915], [5.032, 8.307, 10.626], [2.778, 10.134, 8.219], [3.215, 8.382, 13.156], [1.266, 2.675, 8.109], [3.678, 4.028, 8.42], [6.469, 0.862, 6.723], [5.387, 9.844, 10.238], [1.364, 1.185, 11.913], [4.621, 1.797, 14.504], [7.447, 4.266, 7.983], [7.717, 10.283, 6.667], [4.834, 8.659, 7.432], [3.55, 8.438, 5.139], [6.672, 0.087, 9.621], [1.484, 5.181, 6.829], [7.299, 7.582, 7.417], [9.53, 4.574, 12.6], [7.827, 9.536, 9.153], [9.087, 0.243, 15.502], [5.354, 0.035, 5.798], [5.134, 7.208, 14.499], [2.321, 7.546, 5.761], [0.29, 6.461, 18.923], [2.375, 2.792, 18.174], [3.689, 4.356, 23.81], [6.134, 7.851, 23.857], [7.759, 0.8, 20.268], [6.454, 6.099, 22.045], [7.57, 0.851, 22.325], [1.386, 4.789, 16.5], [3.733, 6.096, 21.849], [4.863, 2.898, 16.907], [2.658, 7.814, 20.185], [8.987, 9.598, 21.848], [7.571, 4.35, 22.331], [8.941, 7.851, 23.806], [3.688, 0.852, 23.8], [2.322, 7.848, 22.327], [6.129, 0.846, 23.85], [1.373, 4.666, 18.538], [10.392, 7.724, 13.818], [9.818, 1.607, 17.889], [6.728, 7.774, 17.824], [7.829, 6.043, 18.102], [8.935, 0.853, 23.802], [2.704, 7.169, 14.138], [1.571, 7.972, 18.39], [10.235, 6.099, 23.434], [6.305, 0.644, 16.032], [2.322, 4.35, 22.331], [4.987, 9.597, 23.429], [6.452, 2.601, 22.043], [1.207, 9.6, 22.047], [3.831, 2.566, 19.698], [7.49, 2.42, 18.151], [6.133, 4.346, 23.861], [7.739, 9.642, 18.112], [8.981, 2.604, 21.849], [4.984, 6.097, 23.437], [2.319, 0.851, 22.329], [3.732, 2.607, 21.85], [8.99, 5.901, 19.713], [7.574, 7.848, 22.331], [8.316, 4.056, 14.15], [1.203, 6.098, 22.04], [10.304, 0.87, 20.179], [4.964, 0.968, 19.381], [8.155, 7.818, 20.096], [8.958, 2.408, 19.679], [8.939, 4.356, 23.807], [3.735, 9.596, 21.844], [1.202, 2.599, 22.04], [0.089, 9.273, 18.592], [5.254, 8.007, 19.513], [2.545, 4.468, 20.207], [2.908, 6.186, 18.183], [9.001, 9.753, 19.788], [1.824, 7.498, 16.417], [10.234, 9.598, 23.436], [4.179, 6.202, 19.72], [0.884, 7.847, 23.857], [0.878, 0.851, 23.858], [4.984, 2.599, 23.436], [5.008, 4.287, 19.571], [0.882, 4.347, 23.857], [7.773, 4.294, 20.172], [3.691, 7.85, 23.799], [4.062, 9.752, 19.742], [10.233, 2.6, 23.434], [0.912, 6.279, 14.909], [2.581, 0.898, 20.24], [3.903, 6.921, 16.249], [6.458, 9.598, 22.037], [8.981, 6.101, 21.848], [4.257, 5.034, 15.221], [6.466, 4.26, 18.022], [0.073, 8.631, 11.65], [2.868, 3.315, 15.96], [0.071, 0.223, 12.312], [1.171, 0.762, 18.535], [5.02, 8.51, 16.769], [10.172, 4.066, 19.36], [4.541, 8.17, 12.178], [3.779, 9.684, 14.188], [6.818, 5.473, 13.934], [8.142, 0.857, 17.044], [1.403, 4.584, 13.863], [6.006, 9.203, 14.933], [9.317, 5.694, 15.035], [8.883, 0.668, 13.57], [5.316, 6.146, 17.635], [8.417, 7.367, 14.08], [2.394, 1.252, 15.599], [7.456, 7.862, 15.877], [2.748, 9.655, 18.255]]}, "structure_after_r2SCAN": {"cell_angstrom": [10.5, 10.5, 29.0], "elements": "Si Si O O Si O O Si O Si Si Si O O O O Si Si O O O O Si O O O O O Si O Si O O O O O Si O Si O Si O O O O O O O O O Si O Si Si Si Si O Si O O O O O Si Si O O O O O O Si O O O O O O Hf O O O O O Hf O O Hf O Hf O O Hf O O O Hf Hf O Hf Hf O O Hf O O O O Hf Hf O Hf Hf Hf O O O O Hf O O O O O O O Hf O Hf Hf O O Hf O O O O Hf Hf Hf O Hf O O O Lu Lu Lu O Lu O O O O O Sn O Lu O Lu O Sn O O O", "tags": "100111101110010111010010101001011010100111000111111010001110000100111010112212212112222221111121121222211212222121211112221111112122212121211122111111111111111111111", "positions_angstrom": [[7.24, 2.406, 11.249], [10.06, 7.42, 6.238], [2.42, 7.739, 7.376], [3.778, 7.934, 9.639], [5.72, 2.049, 15.632], [10.319, 3.566, 8.857], [6.656, 5.105, 11.062], [6.4, 3.985, 6.784], [7.351, 0.828, 10.876], [0.295, 3.574, 12.979], [3.239, 0.634, 14.354], [7.18, 6.887, 5.932], [9.618, 8.591, 7.29], [0.85, 2.614, 11.81], [2.889, 2.609, 8.3], [0.571, 9.268, 9.615], [8.771, 4.142, 9.069], [5.229, 4.362, 11.142], [6.654, 5.325, 5.842], [8.695, 5.709, 9.63], [2.307, 5.9, 5.581], [6.117, 7.909, 5.201], [7.61, 6.358, 10.681], [0.992, 3.598, 6.774], [4.21, 4.448, 9.897], [8.722, 7.001, 5.372], [2.08, 8.772, 12.067], [6.251, 1.048, 8.348], [8.091, 9.01, 7.654], [4.586, 4.96, 12.512], [3.432, 8.661, 8.226], [2.026, 0.781, 10.44], [10.003, 2.652, 14.123], [0.709, 1.144, 8.222], [8.189, 3.118, 10.19], [4.889, 4.062, 7.354], [5.275, 5.545, 13.873], [2.571, 5.163, 8.055], [4.986, 8.916, 5.826], [6.416, 7.413, 10.246], [1.458, -0.008, 9.124], [7.724, 9.155, 13.348], [0.806, 8.001, 5.334], [0.138, 6.085, 6.999], [6.625, 2.439, 6.203], [6.938, 3.1, 15.338], [2.495, 1.048, 13.004], [5.666, 2.802, 11.218], [7.713, 2.424, 12.795], [8.537, 7.08, 11.815], [5.078, 8.273, 10.556], [2.778, 10.134, 8.219], [3.248, 8.306, 13.013], [1.266, 2.675, 8.109], [3.678, 4.028, 8.42], [6.469, 0.862, 6.723], [5.405, 9.819, 10.198], [1.359, 1.078, 11.86], [4.542, 1.723, 14.475], [7.447, 4.266, 7.983], [7.717, 10.283, 6.667], [4.834, 8.659, 7.432], [3.55, 8.438, 5.139], [6.687, 0.076, 9.605], [1.484, 5.181, 6.829], [7.299, 7.582, 7.417], [9.557, 4.494, 12.49], [7.85, 9.533, 9.152], [9.172, 0.079, 15.237], [5.354, 0.035, 5.798], [5.207, 7.105, 14.354], [2.321, 7.546, 5.761], [0.45, 6.378, 18.694], [2.467, 2.724, 17.909], [3.89, 4.245, 23.494], [6.335, 7.74, 23.542], [7.958, 0.693, 19.955], [6.655, 5.988, 21.73], [7.772, 0.74, 22.01], [1.496, 4.722, 16.281], [3.934, 5.985, 21.534], [4.899, 2.74, 16.859], [2.825, 7.723, 19.896], [9.189, 9.487, 21.533], [7.772, 4.239, 22.016], [9.143, 7.74, 23.491], [3.889, 0.741, 23.485], [2.524, 7.737, 22.012], [6.33, 0.735, 23.535], [1.52, 4.589, 18.313], [10.477, 7.633, 13.656], [9.978, 1.532, 17.535], [6.899, 7.672, 17.642], [8.008, 5.933, 17.796], [9.137, 0.742, 23.486], [2.765, 7.02, 13.879], [1.711, 7.888, 18.129], [10.437, 5.988, 23.119], [6.407, 0.577, 15.787], [2.524, 4.239, 22.016], [5.188, 9.486, 23.114], [6.654, 2.49, 21.728], [1.409, 9.488, 21.732], [4.026, 2.435, 19.348], [7.65, 2.309, 17.876], [6.334, 4.235, 23.546], [7.889, 9.538, 17.843], [9.182, 2.493, 21.534], [5.186, 5.986, 23.122], [2.52, 0.74, 22.014], [3.933, 2.496, 21.535], [9.152, 5.794, 19.415], [7.775, 7.737, 22.015], [8.388, 4.006, 14.092], [1.404, 5.987, 21.725], [10.499, 0.775, 19.808], [5.158, 0.833, 19.092], [8.298, 7.711, 19.77], [9.153, 2.298, 19.361], [9.141, 4.245, 23.492], [3.936, 9.485, 21.529], [1.403, 2.488, 21.724], [0.239, 9.186, 18.243], [5.429, 7.892, 19.287], [2.732, 4.373, 19.917], [3.056, 6.094, 17.931], [9.196, 9.658, 19.483], [1.957, 7.403, 16.179], [10.436, 9.487, 23.121], [4.356, 6.073, 19.452], [1.085, 7.736, 23.542], [1.08, 0.74, 23.543], [5.186, 2.488, 23.12], [5.182, 4.168, 19.34], [1.084, 4.236, 23.542], [7.93, 4.187, 19.856], [3.893, 7.739, 23.484], [4.224, 9.637, 19.431], [10.434, 2.488, 23.118], [1.028, 6.173, 14.722], [2.765, 0.79, 19.9], [4.039, 6.815, 16.111], [6.66, 9.486, 21.722], [9.183, 5.99, 21.533], [4.369, 4.917, 15.109], [6.645, 4.163, 17.798], [0.124, 8.512, 11.528], [2.926, 3.209, 15.756], [0.064, 0.108, 12.181], [1.378, 0.668, 18.098], [5.161, 8.413, 16.604], [10.324, 3.981, 19.097], [4.623, 8.143, 12.111], [3.776, 9.573, 14.11], [6.904, 5.392, 13.779], [8.28, 0.738, 16.782], [1.474, 4.445, 13.689], [6.057, 9.103, 14.732], [9.419, 5.634, 14.91], [8.84, 0.579, 13.34], [5.474, 6.04, 17.447], [8.509, 7.303, 13.928], [2.39, 1.054, 15.643], [7.546, 7.785, 15.663], [2.92, 9.526, 17.938]]}, "run_times": ["melt and quench of 2 cells with the learned potential PET-MAD, 64 runs (165 atoms): 3,863 to 7,156 s each on 4 vCPUs (AMD EPYC).", "r²SCAN relaxation, 128 runs (165 atoms): 141 to 1,082 s each on 16 vCPUs (AMD EPYC, Intel Xeon).", "HSE06 single point, 4 runs (165 atoms): 471 to 678 s each on 16 vCPUs (AMD EPYC)."]}